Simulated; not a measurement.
{"formula": "SrPt3P", "space_group": "Cmcm", "property": "plasma frequency and Fermi velocity", "method": {"name": "r²SCAN", "program": "The DFT code and BoltzTraP2 26.3.1", "known_error": "In our tests on 28 metals, its plasma frequencies missed the measured ones by 13% in the median and were mostly too high, most of all in the magnets Fe and FeSn, at 1.7 and 2.6 times the measured."}, "notes": ["BoltzTraP2 interpolated the bands from 1278 irreducible k-points. The sums over the Fermi surface are at 300 K, without spin–orbit coupling. The plasma frequency is Drude's, unscreened. All electrons are taken to have one mean free path λ, which isn't calculated. Correlations that make electrons heavier are left out."], "structure": {"cell": {"a": 5.721, "b": 10.698, "c": 6.012}, "sites": [["Sr", "4c", 0, 0.2471, 0.25], ["Pt", "4c", 0, 0.6837, 0.25], ["Pt", "8e", 0.2534, 0, 0], ["P", "4c", 0, 0.8932, 0.25]], "relaxed_in": "r²SCAN", "starting_structure": "a calculated one from the Alexandria database"}, "values": {"plasma_frequency_eV": 3.51, "rms_fermi_velocity_1e5_m_per_s": 4.34, "resistivity_times_mean_free_path_1e-16_ohm_m2": 18.4, "lowest_plasma_frequency_eV": 2.64, "highest_plasma_frequency_eV": 4.27, "resistivity_times_mean_free_path_along_best_axis_1e-16_ohm_m2": 12.5, "resistivity_times_mean_free_path_along_worst_axis_1e-16_ohm_m2": 32.8}, "ground_state": {"method": "r²SCAN", "program": "dft", "energy_above_hull_meV_per_atom": 33, "magnetic_order": "none"}, "notes_on_the_results": {"notes": ["The plasma frequency is 4.27 eV along b, 3.42 along c and 2.64 along a, with a root mean square of 3.51. On their own k-mesh, these sums have 0.46 states per eV and atom at the Fermi level.", "The resistivity times λ is 12.5 × 10⁻¹⁶ Ω m² along b, 19.2 along c and 32.8 along a, with a harmonic mean of 18.4.", "The remaining notes are on the crystal's structure and ground state.", "The crystal lies 33 meV per atom above another structure of this formula, one from our own calculations in space group P4/nmm."]}, "run_times": {"this_property": ["r²SCAN single point with band energies, 8 runs (10 atoms, 300 k-points): from 9 s (bands at 84 k-points) to 49 s (bands at 320 k-points) on 16 vCPUs, summing to 3.0 min.", "BoltzTraP2, band interpolation and Boltzmann transport, 4 runs (10 atoms, 5 bands): from 3 s (84 irreducible k-points) to 10 s (1,278 irreducible k-points) on 4 vCPUs (AMD EPYC), summing to 20 s.", "Together these used 49 vCPU-minutes."]}}